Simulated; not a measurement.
{"formula": "Tl2CuCdBr6", "space_group": "I4/m", "property": "magnetic ground state among collinear orders", "method": {"name": "r²SCAN+rVV10", "program": "dft", "known_error": "On insulators without a U in our tests, it told rightly whether a magnet has a net moment or is an antiferromagnet in 124 of 135, missed measured ordered moments by 0.4 μB on average, and gave an order to 9 of 22 that really have none. Its competing phases and elements may have used any of our builds. Put on one zero, their energies agreed within 0.13 meV per atom in nine of ten, but about one magnetic run in fifty ended in another state."}, "notes": ["The moments are spins alone, and a site's is that within a sphere whose radius is about 0.4 of its atom's shortest bond.", "A label such as Br2 counts that element's sites, in the structure's order.", "The values with spin–orbit coupling rest on a further run, with no atom moved and the spins started along c. All the others leave it out.", "r²SCAN binds monovalent Cu in halides too weakly against divalent Cu and the metal, by 0.3 to 0.5 eV for each Cu atom in our tests against measurement. So it makes the real CuCl, CuBr and CuI unstable, and halides with less Cu too stable.", "Without a U, the gap in r²SCAN+rVV10 of a compound with moments on an open d shell can be several times too narrow."], "caution": "Some of these results are doubtful; see the notes after them.", "structure": {"cell": {"a": 7.134, "c": 11.377}, "sites": [["Tl", "4d", 0, 0.5, 0.25], ["Cu", "2a", 0, 0, 0], ["Cd", "2b", 0, 0, 0.5], ["Br", "4e", 0, 0, 0.2649], ["Br", "8h", 0.1657, 0.297, 0]], "relaxed_in": "r²SCAN+rVV10", "starting_structure": "a calculated one from the Alexandria database"}, "values": {"magnetic_order": "antiferromagnetic", "kind_of_order_is_decided_in_this_method": true, "net_moment_μB_per_formula_unit": 0.0, "site_moments_μB": {"Cu": [0.47, -0.47], "Br2": [0.07, -0.07]}, "with_spin_orbit": {"sizes_of_spin_moments_μB": {"Cu": 0.47}}, "without_it_on_the_same_k_points": {"sizes_of_spin_moments_μB": {"Cu": 0.47}}, "list_of_orders": [{"order": "the ground state's order (spins opposed in half of the Cu–Cu pairs at 7.14 Å and half at 7.60 Å)", "energy_meV_per_magnetic_atom": -5.6}, {"order": "spins opposed in all of the Cu–Cu pairs at 7.14 Å and half at 7.60 Å", "energy_meV_per_magnetic_atom": -0.7}, {"order": "parallel spins", "energy_meV_per_magnetic_atom": 0}, {"order": "spins opposed in none of the Cu–Cu pairs at 7.14 Å and all at 7.60 Å", "energy_meV_per_magnetic_atom": 4.2}]}, "ground_state": {"method": "r²SCAN+rVV10", "program": "dft", "energy_above_hull_meV_per_atom": 47}, "notes_on_the_results": {"notes": ["By their coarse meshes of k-points, the list's energies can be several meV off.", "The crystal's relaxation began in space group P-1 with 10 atoms in the primitive cell, and ended within 0.03 Å of the higher symmetry of space group I4/m.", "Spins are opposed in half of the Cu–Cu pairs at 7.13 Å and in half at 7.60 Å. The spins form alternating (1 0 −1) layers, 6.0 Å apart. With its spins parallel, the net moment is 1.00 μB per formula unit, which counts the spin outside the spheres too.", "This is the lowest state found from nine collinear starts. The list's distances and energies, per Cu, are from rougher runs with fewer k-points, on the structure relaxed from parallel spins. With the two compared states relaxed and with the full k-points, this state lies 6.1 meV per Cu below parallel spins. The list leaves out the state without moments, which lies at +166."]}}